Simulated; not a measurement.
{"formula": "InNbO4", "space_group": "P2/c", "property": "point defect", "of": {"defect": "Yb on In's site"}, "method": {"name": "HSE06 supercell at one k-point, with the atoms relaxed from where r²SCAN left them after a search in PBEsol, and corrected for its size", "program": "VASP 6.6.1, with our DFT code for the band gap and the permittivities, and pydefect 0.10.1 for the correction", "known_error": "Levels of a 4f shell weren't checked against measurement, but in r²SCAN Eu's lay 1.1 and 2.9 eV nearer the valence band, in two crystals, than an empirical model of spectra puts them; those tests had no relaxation in the hybrid."}, "notes": ["Charges from +1 to −1 were calculated, in a supercell of 96 atoms whose images lie 11.3 Å apart. There, at one mean-value k-point, away from Γ, VASP relaxed 19 defect structures with PBEsol, and then, with r²SCAN, the best at each charge that the defect held. A relaxation stops, often at its first step in the second functional, once it is predicted to gain under 4 meV more in the first or 8 meV in the second, and that gain is counted. One that runs out of steps may have up to 50 meV left. The size correction (after Kumagai and Oba) uses a static permittivity of 16 to 26 by axis.", "The remaining notes are on the crystal's structure and ground state.", "In a wide-gap oxide of Ti, V, Nb, Ta, Mo or W, the gap in r²SCAN is typically 0 to 15% below the measured edge of absorption, by our tests."], "caution": "Some of these results are doubtful; see the notes after them.", "values": {"stable_charges": null, "transition_levels": null}, "structure": {"cell": {"a": 4.858, "b": 5.798, "c": 5.153, "beta": 91.02}, "sites": [["In", "2e", 0, 0.1811, 0.25], ["Nb", "2f", 0.5, 0.6782, 0.25], ["O", "4g", 0.2403, 0.1188, 0.5985], ["O", "4g", 0.2851, 0.3974, 0.0615]], "relaxed_in": "r²SCAN", "starting_structure": "a measured one from the Crystallography Open Database"}, "ground_state": {"method": "r²SCAN", "program": "our DFT code", "energy_above_hull_meV_per_atom": 0, "magnetic_order": "none"}, "notes_on_the_results": {"notes": ["VASP then relaxed the perfect cell and three of the defect's structures in HSE06, on the same lattice. The perfect cell's atoms moved by up to 0.02 Å, which gained 0.12 eV, and the defect's structures were given the same moves beforehand. The valence-band top is the perfect cell's highest level, moved by r²SCAN's step from its k-point to the true top. The gap of 4.87 eV is HSE06's by our DFT code on r²SCAN's structure, plus the 0.07 eV by which relaxing widened it at the cell's k-point.", "With r²SCAN, VASP also ran the states that are stable or nearly so in a larger supercell, of 240 atoms whose images lie 15.5 Å apart, but not every run there finished and came to rest. So they all keep the first cell's energies.", "Its levels in HSE06 aren't settled, since not every run finished soundly.", "Counting from the valence-band top, the study from r²SCAN's energies, in HSE06's gap of 4.80 eV on r²SCAN's structure, has (0/−1) at 3.87 eV.", "These further numbers aren't settled. HSE06 has only a state at a charge of 0, and so no level."]}, "run_times": {"this_property": ["Our DFT code, r²SCAN single point (12 atoms, 72 k-points): 4 s on 4 vCPUs (AMD EPYC 9R45).", "Our DFT code, HSE06 single point with band energies (12 atoms, 36 k-points, bands at 12 k-points): 70 s on 16 vCPUs (AMD EPYC).", "Our DFT code, r²SCAN single point with band energies (12 atoms, 128 k-points, bands at 4 k-points): 10 s on 4 vCPUs (AMD EPYC).", "Our DFT code, r²SCAN DFPT Γ-point phonons, permittivity and Born charges with their ground state (12 atoms, 72 k-points, further k-points of its own for the field's response): 79 s on 4 vCPUs (Intel Xeon Platinum 8375C).", "pydefect, finite-size charge corrections, 14 runs: 2 to 4 s each on 4 vCPUs, summing to 41 s.", "Its runs, timed or not, include those on the perfect crystal, and the semilocal search for the defect's structures."]}}